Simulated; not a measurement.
{"material": "amorphous SiO₂/largely crystalline HfO₂ with an oxide layer of 50% Be and 50% Nb, at 10.9×10¹⁴ cations/cm²", "family": "thinner and thicker dipole layers between amorphous silica and largely crystalline hafnia", "design": {"dopant": "Nb", "codopant": "Be", "share": 50, "cations": 12}, "added_cations_1e14_per_cm2": {"Be": 5.44, "Nb": 5.44}, "method": "Learned potentials made this structure. NEP89 quenched the two films, and PET-MAD relaxed them, and then, with every mass set to 25 u, melted the middle of the stack at 5000 K, held it at 3200 K for 4.5 ps, cooled it to 1400 K in 9 ps and then to 100 K, and relaxed it. r²SCAN at 500 eV (PAW, Γ point, dipole correction) then relaxed it for up to 12 steps, towards 0.12 eV/Å. Atoms tagged 0 stayed where the potentials put them, and those tagged 2 moved as one body. The undoped stacks' and crystalline oxides' values were calculated beforehand in the DFT code, with the same PAW files. A threshold shift is the vacuum step of a blank, which is the same stack with a layer of HfO₂, less this stack's. The blank's layer has as many cations as this one. What HSE06 adds to the blank is taken from a blank with eight. No cell was tested for whether bonds still join the silica to the hafnia.", "check_against_measurements": "At this dose the method failed its check. With La, Al and Y, mean shifts from the blank were 0.37 V off, where predicting no shift gives 0.29, though the three came out in the measured order. From the stack with no layer, which wasn't the check's zero, they were 0.20 V off. The measured values were interpolated or scaled from other doses, and the other elements and quantities are unchecked at this one. No measured shift was compared for Be. No measured shift was compared for Nb.", "limits": "There is no silicon channel, gate metal or fixed charge, and the layer was put at the interface by hand. The potentials have no explicit long-range electrostatics. PET-MAD's energies favour large dipoles more than r²SCAN's do, so it probably exaggerates differences between layers. The slab's free faces can set its gap. The melt's height is fixed by an assumed volume for each oxide, which the added thickness mostly repeats.", "note": "This is one small glass. Its step scatters from glass to glass by 0.6 to 1.2 V, depending on the layer, so only the mean of many is a prediction. A state's shares are as the DFT code divides it among the atoms, and another division would give other shares.", "zero_of_the_shifts": "The blank only adds HfO₂ to HfO₂, which should shift nothing, yet its vacuum step lies 0.41 ± 0.05 V from that of the stack with no layer, for an unknown cause. So the zero of these shifts is unsure by about that much, and those from the blank were mostly more negative than the measured ones. This layer's mean shift is negative from the blank and positive from the stack with no layer, so the calculation doesn't show which way it moves a threshold.", "threshold_shift_of_all_cells_V": {"mean": -0.128, "standard_error": 0.07, "cells": 126, "mean_from_the_stack_with_no_layer": 0.292}, "r2SCAN": {"vacuum_step_hafnia_less_silica_eV": -1.008, "slab_gap_eV": 3.071, "highest_filled_state_shares": {"Si": 0.0, "O": 0.94, "Hf": 0.05, "Be": 0.0, "Nb": 0.0}, "lowest_empty_state_shares": {"Si": 0.02, "O": 0.31, "Hf": 0.0, "Be": 0.0, "Nb": 0.67}, "threshold_shift_V": -0.789, "largest_force_left_eV_per_angstrom": 0.103, "dopants": {"Be": {"effective_coordination_number": 3.13, "oxygen_bond_angstrom": 1.544, "share_of_its_oxygens_on_Si": 0.38, "share_of_its_oxygens_on_Hf": 0.5}, "Nb": {"effective_coordination_number": 4.58, "oxygen_bond_angstrom": 1.911, "share_of_its_oxygens_on_Si": 0.42, "share_of_its_oxygens_on_Hf": 0.42}}, "Si_O_Si_bridges": 39, "oxygens_on_one_Si": 18, "O_O_bonds": 0}, "structure_from_the_learned_potentials": {"cell_angstrom": [10.5, 10.5, 30.0], "elements": "Si O Si O O O O Si Si Si O Si Si O O O O O Si O O O Si Si O O Si O O Si Si O Si O O O O O Si O O Si O O O O O Si Si O O O O Si Si O O O O O O Si Si O O O O Si O Si O O O Hf Hf O Hf Hf O Hf Hf O O O O O O O O O Hf Hf Hf O O O O O O O Hf Hf Hf Hf O O O O Hf O O O Hf O O Hf O O O O O Hf O O O O O Hf O O O O Hf O Hf Hf Hf Hf O O O O O Hf O O O O Be O O O O O Nb O Nb Nb Be Be Nb Nb O O O O O O Be O O O Nb O Be O Be", "tags": "111110010000110110011101010101100001001110000101001011000001110010111011222111211211211111222111121211121212111112122212112122121112111112111221111111111111111111111111111111111", "positions_angstrom": [[6.462, 7.17, 9.556], [6.621, 8.798, 17.054], [1.295, 3.995, 10.578], [3.972, 1.943, 12.604], [7.469, 0.662, 10.036], [4.228, 0.771, 6.029], [3.615, 0.023, 8.383], [9.997, 6.159, 10.115], [8.544, 1.323, 6.145], [1.654, 8.799, 6.649], [7.317, 7.693, 6.126], [6.32, 3.353, 6.181], [6.021, 3.527, 15.441], [6.926, 3.535, 10.196], [10.498, 6.438, 8.57], [6.38, 6.173, 10.835], [9.427, 7.413, 10.89], [3.289, 8.769, 6.48], [4.272, 9.977, 6.998], [7.101, 8.478, 10.169], [7.565, 4.592, 12.531], [7.44, 10.479, 14.862], [1.027, 1.058, 5.86], [5.714, 3.216, 9.141], [3.034, 5.487, 8.046], [4.635, 2.332, 10.001], [7.544, 6.204, 6.769], [0.383, 5.102, 16.462], [8.376, 9.32, 8.009], [4.092, 3.001, 11.398], [6.491, 4.669, 11.335], [3.107, 3.1, 7.155], [0.102, 6.146, 6.99], [7.594, 2.522, 5.596], [7.888, 10.376, 5.729], [8.455, 1.858, 12.195], [9.104, 5.886, 6.462], [1.35, 9.315, 8.191], [0.642, 10.134, 10.887], [9.849, 10.27, 9.861], [0.952, 5.631, 10.828], [2.081, 4.222, 7.69], [1.308, 1.248, 7.466], [0.946, 4.78, 6.683], [2.177, 1.953, 5.082], [9.169, 4.806, 10.478], [8.712, 1.345, 7.789], [7.601, 0.553, 11.662], [7.343, 9.203, 6.729], [6.665, 4.953, 6.188], [2.716, 3.764, 11.218], [1.139, 9.95, 5.602], [4.711, 0.561, 14.634], [4.073, 5.975, 9.158], [8.544, 0.18, 8.913], [5.803, 9.532, 7.121], [6.145, 2.661, 7.659], [0.892, 7.412, 6.341], [7.179, 6.339, 8.347], [3.418, 7.768, 13.117], [1.314, 3.696, 9.008], [5.298, 1.485, 13.414], [2.012, 0.276, 8.577], [4.918, 3.121, 5.344], [3.397, 6.35, 10.606], [10.025, 1.533, 5.5], [1.748, 0.577, 10.13], [10.01, 8.244, 15.36], [5.034, 4.682, 9.078], [3.613, 2.255, 5.855], [4.948, 7.311, 8.911], [8.398, 9.69, 12.163], [2.017, 9.634, 23.069], [9.023, 7.963, 24.199], [0.284, 5.526, 22.591], [7.175, 6.266, 20.597], [9.022, 2.596, 21.993], [2.357, 8.559, 17.031], [9.032, 4.537, 23.097], [3.789, 0.36, 19.903], [5.388, 7.9, 20.49], [7.273, 6.718, 24.327], [7.388, 3.495, 16.33], [7.23, 1.097, 21.812], [5.521, 1.571, 23.774], [8.97, 9.614, 19.068], [7.3, 8.888, 20.766], [9.942, 4.222, 13.722], [4.899, 2.615, 16.211], [4.843, 7.557, 18.507], [3.764, 0.235, 23.606], [7.265, 0.235, 23.618], [5.52, 7.971, 24.193], [3.752, 8.992, 20.985], [3.785, 3.626, 21.271], [2.318, 10.197, 15.8], [0.242, 3.583, 21.599], [3.775, 9.157, 24.909], [9.13, 6.646, 18.883], [9.023, 1.567, 23.79], [0.207, 0.463, 19.769], [7.486, 5.21, 18.904], [0.53, 0.73, 16.077], [3.783, 5.53, 22.59], [1.978, 1.432, 20.16], [2.022, 1.571, 23.772], [3.749, 6.374, 20.677], [2.012, 7.064, 22.393], [4.856, 6.0, 17.048], [3.812, 1.15, 21.829], [1.657, 7.068, 18.438], [4.476, 9.966, 16.951], [1.973, 2.591, 21.946], [5.534, 4.543, 23.086], [3.357, 4.848, 17.456], [0.262, 0.233, 23.616], [5.514, 7.063, 22.387], [3.773, 6.716, 24.33], [7.006, 6.268, 17.311], [0.269, 9.153, 24.918], [9.101, 4.014, 18.47], [7.257, 0.364, 19.842], [7.262, 9.156, 24.918], [5.663, 8.217, 14.34], [2.032, 4.541, 23.088], [0.274, 6.712, 24.336], [7.307, 3.653, 21.423], [7.288, 5.527, 22.589], [5.528, 1.722, 20.058], [9.476, 1.932, 15.638], [1.741, 4.144, 19.35], [5.522, 9.636, 23.057], [3.662, 3.707, 19.0], [0.381, 8.977, 20.581], [0.461, 5.413, 18.598], [9.096, 7.889, 20.462], [5.562, 2.598, 21.936], [2.019, 7.966, 24.198], [10.462, 1.485, 17.916], [3.745, 7.392, 15.942], [0.237, 1.072, 21.818], [9.026, 7.06, 22.391], [9.017, 9.63, 23.072], [2.126, 7.776, 20.365], [1.571, 5.998, 13.391], [6.15, 0.631, 12.344], [0.314, 0.098, 12.363], [8.984, 8.189, 16.634], [5.337, 9.005, 17.953], [5.466, 5.023, 15.382], [5.558, 4.603, 18.754], [0.391, 6.258, 20.637], [1.392, 8.609, 11.122], [5.074, 4.178, 11.912], [9.135, 3.608, 12.106], [0.418, 9.572, 17.31], [3.611, 1.242, 16.368], [2.271, 7.121, 11.897], [4.226, 7.666, 14.456], [9.546, 9.109, 17.755], [6.012, 9.663, 15.402], [0.265, 5.648, 14.695], [10.046, 9.705, 14.659], [2.029, 2.116, 15.95], [5.526, 9.799, 19.312], [0.29, 3.023, 11.342], [2.527, 9.495, 18.89], [9.018, 1.551, 20.142], [9.668, 10.036, 13.141], [3.581, 1.75, 18.237], [7.543, 1.203, 17.924], [9.452, 6.997, 14.418], [8.724, 2.432, 17.271], [0.978, 7.613, 15.66], [7.584, 7.626, 16.992], [6.163, 2.704, 14.035], [8.318, 8.436, 11.087]]}, "structure_after_r2SCAN": {"cell_angstrom": [10.5, 10.5, 30.0], "elements": "Si O Si O O O O Si Si Si O Si Si O O O O O Si O O O Si Si O O Si O O Si Si O Si O O O O O Si O O Si O O O O O Si Si O O O O Si Si O O O O O O Si Si O O O O Si O Si O O O Hf Hf O Hf Hf O Hf Hf O O O O O O O O O Hf Hf Hf O O O O O O O Hf Hf Hf Hf O O O O Hf O O O Hf O O Hf O O O O O Hf O O O O O Hf O O O O Hf O Hf Hf Hf Hf O O O O O Hf O O O O Be O O O O O Nb O Nb Nb Be Be Nb Nb O O O O O O Be O O O Nb O Be O Be", "tags": "111110010000110110011101010101100001001110000101001011000001110010111011222111211211211111222111121211121212111112122212112122121112111112111221111111111111111111111111111111111", "positions_angstrom": [[6.418, 7.122, 9.553], [6.3, 8.48, 16.99], [1.21, 3.869, 10.553], [3.935, 1.853, 12.6], [7.38, 0.596, 9.956], [4.228, 0.771, 6.029], [3.615, 0.023, 8.383], [9.918, 6.064, 10.062], [8.544, 1.323, 6.145], [1.654, 8.799, 6.649], [7.317, 7.693, 6.126], [6.32, 3.353, 6.181], [5.799, 3.092, 15.499], [6.85, 3.463, 10.264], [10.498, 6.438, 8.57], [6.318, 6.128, 10.838], [9.372, 7.308, 10.873], [3.289, 8.769, 6.48], [4.272, 9.977, 6.998], [7.052, 8.432, 10.144], [7.5, 4.514, 12.528], [7.207, 10.06, 14.685], [1.027, 1.058, 5.86], [5.667, 3.179, 9.148], [3.034, 5.487, 8.046], [4.548, 2.33, 9.995], [7.544, 6.204, 6.769], [0.089, 4.749, 16.194], [8.376, 9.32, 8.009], [4.004, 2.94, 11.425], [6.389, 4.638, 11.382], [3.107, 3.1, 7.155], [0.102, 6.146, 6.99], [7.594, 2.522, 5.596], [7.888, 10.376, 5.729], [8.304, 1.702, 12.124], [9.104, 5.886, 6.462], [1.35, 9.315, 8.191], [0.62, 10.114, 10.87], [9.831, 10.298, 9.853], [0.835, 5.487, 10.794], [2.081, 4.222, 7.69], [1.308, 1.248, 7.466], [0.946, 4.78, 6.683], [2.177, 1.953, 5.082], [9.035, 4.733, 10.311], [8.712, 1.345, 7.789], [7.475, 0.406, 11.574], [7.343, 9.203, 6.729], [6.665, 4.953, 6.188], [2.572, 3.616, 11.309], [1.139, 9.95, 5.602], [4.495, 0.184, 14.437], [4.051, 5.941, 9.174], [8.544, 0.18, 8.913], [5.803, 9.532, 7.121], [6.145, 2.661, 7.659], [0.892, 7.412, 6.341], [7.179, 6.339, 8.347], [3.249, 7.753, 12.999], [1.349, 3.633, 8.984], [5.204, 1.2, 13.359], [2.012, 0.276, 8.577], [4.918, 3.121, 5.344], [3.315, 6.246, 10.596], [10.025, 1.533, 5.5], [1.742, 0.556, 10.136], [9.638, 7.894, 15.069], [5.031, 4.659, 9.074], [3.613, 2.255, 5.855], [4.91, 7.281, 8.923], [8.324, 9.573, 12.053], [1.59, 9.085, 22.729], [8.596, 7.414, 23.86], [-0.143, 4.977, 22.251], [6.861, 5.685, 20.234], [8.597, 2.057, 21.648], [1.98, 8.142, 16.821], [8.605, 3.988, 22.757], [3.366, -0.084, 19.612], [4.934, 7.39, 20.182], [6.847, 6.169, 23.987], [7.029, 3.198, 16.597], [6.858, 0.523, 21.444], [5.094, 1.022, 23.434], [8.569, 9.133, 18.802], [6.861, 8.316, 20.412], [9.879, 3.978, 13.433], [4.634, 2.148, 16.146], [4.318, 7.17, 18.187], [3.337, -0.314, 23.266], [6.838, -0.314, 23.278], [5.093, 7.422, 23.853], [3.32, 8.48, 20.701], [3.371, 3.113, 20.98], [1.949, 9.794, 15.605], [-0.176, 3.029, 21.287], [3.348, 8.608, 24.57], [8.724, 6.241, 18.436], [8.597, 1.018, 23.45], [-0.145, -0.108, 19.465], [7.118, 4.746, 18.419], [0.184, 0.387, 15.849], [3.357, 4.98, 22.25], [1.546, 0.936, 19.923], [1.596, 1.022, 23.432], [3.33, 5.845, 20.344], [1.585, 6.515, 22.053], [4.41, 5.572, 16.774], [3.411, 0.64, 21.522], [1.278, 6.625, 18.166], [4.095, 9.547, 16.722], [1.572, 2.098, 21.644], [5.107, 3.994, 22.746], [2.934, 4.36, 17.126], [-0.164, -0.316, 23.277], [5.087, 6.514, 22.047], [3.346, 6.167, 23.99], [6.544, 5.947, 16.988], [-0.158, 8.604, 24.578], [8.855, 3.604, 18.341], [6.845, -0.196, 19.501], [6.836, 8.607, 24.578], [5.454, 7.8, 14.319], [1.606, 3.992, 22.748], [-0.153, 6.163, 23.996], [6.877, 3.086, 21.15], [6.862, 4.978, 22.249], [5.087, 1.285, 19.716], [9.034, 1.552, 15.636], [1.407, 3.701, 19.113], [5.095, 9.087, 22.718], [3.302, 3.267, 18.687], [-0.048, 8.418, 20.299], [0.101, 4.924, 18.336], [8.649, 7.316, 20.122], [5.14, 2.077, 21.624], [1.592, 7.417, 23.858], [10.261, 1.086, 17.725], [3.327, 6.972, 15.671], [-0.307, 0.486, 21.457], [8.599, 6.511, 22.052], [8.59, 9.081, 22.732], [1.707, 7.3, 20.082], [1.48, 5.877, 13.267], [6.011, 0.401, 12.217], [0.248, 0.038, 12.351], [8.567, 7.84, 16.288], [4.906, 8.585, 17.722], [5.167, 4.531, 15.234], [5.121, 4.274, 18.471], [-0.096, 5.725, 20.304], [1.289, 8.563, 11.041], [4.962, 4.144, 11.928], [8.955, 3.452, 11.867], [0.011, 9.197, 17.099], [3.261, 0.817, 16.104], [2.12, 7.04, 11.818], [3.972, 7.388, 14.322], [9.15, 8.664, 17.475], [5.778, 9.314, 15.292], [0.099, 5.396, 14.478], [9.783, 9.383, 14.447], [1.715, 1.716, 15.592], [5.067, 9.33, 19.097], [0.118, 2.856, 11.12], [2.039, 9.089, 18.667], [8.596, 1.15, 19.632], [9.565, 9.883, 12.991], [3.074, 1.278, 17.962], [7.089, 0.647, 17.613], [9.21, 6.666, 14.067], [8.431, 1.883, 17.368], [0.594, 7.285, 15.467], [7.206, 7.271, 16.776], [6.144, 2.286, 14.113], [8.266, 8.324, 11.035]]}, "run_times": ["melt and quench of 2 cells with the learned potential PET-MAD, 64 runs (177 atoms): 2,100 to 5,420 s each on 4 vCPUs (AMD EPYC, Intel Xeon).", "r²SCAN relaxation, 127 runs (177 atoms): 115 to 738 s each on 16 vCPUs (AMD EPYC, Intel Xeon).", "HSE06 single point, 4 runs (177 atoms): 435 to 541 s each on 16 vCPUs (AMD EPYC)."]}